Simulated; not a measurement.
{"fragment": "CH2NH", "formula": "CH3N", "face": "C49-TiSi₂(021)", "about": "Part of a network of reactions for the thermal atomic layer deposition of TiSi2 on itself. The slab was cut from the crystal at rev-vdW-DF2's lattice (a = 3.537, b = 13.585, c = 3.572 Å), and is 8.6 Å thick, with its lowest 56% of atoms held and Si outermost. In rev-vdW-DF2 it had the lowest surface energy, by only 0.1%, of 34 endings of 9 low-index faces that aren't polar, each in its smallest cell, at chemical potentials midway between those of the film's equilibria with its two neighbouring solids. In rev-vdW-DF2's tests of this slab with Cl, CO and an adatom, a finer k-mesh than the energies' moved an energy of adsorption by up to 0.010 eV (0.7%), a wider cell (where the site was the same) by 0.01 eV (0.8%), and more held layers by 0.04 eV (3.3%), where the percentages are of those energies' mean size. By rev-vdW-DF2's static energies this ending would take up more Si even at the film's Si-poor limit, so a lone fragment here binds to a face that would probably be partly covered. The solid TiSi2 of a cycle's reactions is the usual form, against which this one's static energy is -0.015 eV an atom in rev-vdW-DF2. The film is taken to be this form of the crystal, though it may grow in another, or be amorphous.", "method": "Plane-wave PAW DFT. rev-vdW-DF2 made the structures and vibrations, from starts that learned potentials proposed, and r²SCAN+rVV10, optB88-vdW and RPBE are single points on those structures. optB88-vdW is close kin to rev-vdW-DF2, so their agreement shows little, and RPBE has no dispersion, so it binds large fragments too weakly. A star marks what is adsorbed. Each fragment is alone in its cell on a clean face, where a film that grows is crowded and rough. Energies are electronic, with no zero-point energy unless they say so. The slab is Ti30Si60, with its lowest 50 atoms held, in a cell of 1.36 nm² by 25 Å, with a dipole correction. Its k-mesh is 2×2 shifted for structures and 3×3 for energies, which are extrapolated from a Gaussian smearing of 0.2 eV. Each energy had a search for lower electronic states. rev-vdW-DF2's also tested for a magnet, and the other methods have spin only where it found one. Free molecules and solids were relaxed in rev-vdW-DF2 too, in cells and meshes of their own, and each method has one cutoff for them and the slab. Atoms count as bonded within 1.22 times the sum of their covalent radii plus 0.1 Å, and hollows of different stacking aren't told apart. Wavenumbers are with the slab held still, so by the reduced mass the stretch of a bond to one of its atoms is too low, by up to about half where that atom is much the lighter.", "search": "The learned potential PET-MAD relaxed 40 starts, which were made by docking it at random sites. It then tried 16 changes to the lowest. Another learned potential relaxed 96 more starts. DFT relaxed 5 of the proposed structures.", "known_errors": ["Against 9 binding energies of H, O and small molecules on Ru, Rh and Ir, derived from measurements, the mean absolute error was 0.33 eV (29% of the mean size) in rev-vdW-DF2, 0.49 (43%) in r²SCAN+rVV10, 0.33 (29%) in optB88-vdW and 0.29 (25%) in RPBE. In rev-vdW-DF2, all of them were too strong. RPBE's error is mostly that of NH₃ and two alkanes, which it binds too weakly or not at all. In rev-vdW-DF2, 7 differences between them of over 0.2 eV (0.61 on average) were 25% off, and 100% had the right sign. So rev-vdW-DF2 missed our pass mark (0.2 eV and 25%, with differences under 50% off and 85% right in sign). Trends between faces are barely tested. No measured case had a halogen, a precursor or a large ligand, or was on Mo or a compound.", "A random 75 early fragments were searched again, about three times as hard and from another seed. In rev-vdW-DF2 that found a state over 0.1 eV lower (3% of a mean formation energy) in 6 of them, by at most 0.8 eV. The larger ones among them had had about 50 to 65 starts on PET-MAD, where later ones have 112."], "adsorption_energy_eV": {"reaction": "CH2NH(g) → CH2NH*", "rev-vdW-DF2": -1.91, "r²SCAN+rVV10": -2.12, "optB88-vdW": -1.91, "RPBE": -1.09, "range": "1.03 eV, 59% of their mean size (0.21 eV without RPBE)", "signs": "agree"}, "formation_energy_eV": {"reaction": "CH4(g) + NH3(g) → CH2NH* + 2 H2(g)", "rev-vdW-DF2": 0.5, "r²SCAN+rVV10": 0.56, "optB88-vdW": 0.43, "RPBE": 1.36, "range": "0.93 eV, 131% of their mean size (0.13 eV without RPBE)", "signs": "agree"}, "desorption": {"about": "Whole, by detailed balance with an ideal gas, assuming that every collision sticks with no barrier, on 15 sites a nm². It may react sooner. The adsorbate's atoms vibrate harmonically on a rigid slab, with imaginary modes and those under 50 cm⁻¹ raised to that, which understates the entropy of what is loosely bound.", "°C": [200, 300, 400], "rev-vdW-DF2_zero_point_change_on_adsorbing_eV": 0.08, "free_energy_of_adsorption_at_10_Pa_eV": {"rev-vdW-DF2": [-0.55, -0.27, 0.0], "r²SCAN+rVV10": [-0.76, -0.49, -0.22], "optB88-vdW": [-0.55, -0.27, 0.0], "RPBE": [0.27, 0.54, 0.81]}, "log10_rate_constant_per_s": {"rev-vdW-DF2": [-1.6, 1.8, 4.1], "r²SCAN+rVV10": [-3.9, -0.1, 2.5], "optB88-vdW": [-1.7, 1.7, 4.1], "RPBE": [7.0, 8.9, 10.2], "range": [10.9, 9.0, 7.7], "range_without_RPBE": [2.3, 1.9, 1.6]}}, "in_rev-vdW-DF2": {"bonded": "C to 1 Si; N to 2 Ti", "bonds_to_the_slab_Å": {"C1–Si(s)": [1.9], "N4–Ti(s)": [2.19, 2.19]}, "own_bonds_Å": {"C1–H2": 1.1, "C1–H3": 1.1, "C1–N4": 1.49, "N4–H5": 1.03}, "bader_charge_e": -1.17, "bader_charges_e": {"C1": -0.35, "H2": 0.02, "H3": 0.02, "N4": -1.2, "H5": 0.35}, "work_function_eV": {"clean": 4.95, "with_it": 4.67}, "d_band_centre_of_the_bonded_atoms_when_clean_eV": 1.01, "largest_move_of_a_slab_atom_Å": 1.02, "wavenumbers_cm-1": "191 262 311 388 570 642 775 922 1092 1121 1261 1411 2900 2952 3324", "poses_and_their_eV_above_it_on_the_structures_mesh": [["C to 1 Si; N to 2 Ti", 0.0], ["C to 1 Si; N to 1 Si and 1 Ti", 0.13], ["C to 1 Ti; N to 1 Si and 1 Ti", 0.13], ["C to 1 Si; N to 1 Si and 1 Ti", 0.16], ["C to 1 Si; N to 1 Si and 1 Ti", 0.18]], "structure_Å": "C1 0.00 0.00 1.44; H2 0.70 -0.57 2.08; H3 -0.66 0.61 2.08; N4 -0.78 -0.90 0.54; H5 -1.34 -1.54 1.12; Si(s) 0.90 1.03 0.12; Ti(s) 0.36 -2.07 -0.92; Ti(s) -2.10 0.06 -0.92"}, "notes_on_the_results": {"doubts": ["It moves an atom of the slab by 1.02 Å, so it doesn't simply lie on the face as that was cut."]}, "run_times": ["a search for a fragment's poses with the learned potential PET-MAD (95 atoms): 268 s on 16 vCPUs (AMD EPYC).", "relaxations with a learned potential, and not DFT (95 atoms): 16 s on one shared H100.", "rev-vdW-DF2 relaxation of a slab, 6 runs (90 to 95 atoms): 52 to 132 s each on 16 vCPUs (AMD EPYC, Intel Xeon).", "rev-vdW-DF2 single point on a slab, with a search for lower electronic states, 3 runs (90 to 95 atoms): 31 to 611 s each on 16 vCPUs (AMD EPYC, Intel Xeon).", "r²SCAN+rVV10 single point on a slab, with a search for lower electronic states, 2 runs (90 to 95 atoms): 119 to 214 s each on 16 vCPUs (AMD EPYC, Intel Xeon).", "optB88-vdW single point on a slab, with a search for lower electronic states, 2 runs (90 to 95 atoms): 33 to 62 s each on 16 vCPUs (AMD EPYC).", "RPBE single point on a slab, with a search for lower electronic states, 2 runs (90 to 95 atoms): 44 to 84 s each on 16 vCPUs (AMD EPYC, Intel Xeon).", "rev-vdW-DF2 force constants of an adsorbate by finite differences in the DFT code (95 atoms): 1,291 s on 16 vCPUs (Intel Xeon)."]}